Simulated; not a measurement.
{"material": "amorphous Al₀.₆Sc₀.₄O₁.₂₉N₀.₁₄ on monolayer WS₂", "family": "amorphous insulators on monolayer channels", "design": {"channel": "WS2", "host": "Al", "guest": "Sc", "share": 0.4, "nitrogen": 0.1}, "what": "band alignment of amorphous Al₀.₆Sc₀.₄O₁.₂₉N₀.₁₄ and monolayer WS₂, as the mean of 15 stacks", "method": "A stack is periodic, with one perfect trigonal prismatic sheet of 12 formula units between the two faces of a film of the insulator. The film was melted and quenched alone by the learned potential PET-MAD, with every mass set to 25 u, and four hydrogens on each face, which extra anions balance (two H₂O in an oxide). Restraints kept it within 21 Å, the anions apart, and each hydrogen on an anion near its face. That potential, with D3's dispersion, laid the sheet on the film and set the stack's height. Then r²SCAN+rVV10 relaxed its atoms for up to about eight steps at Γ, and r²SCAN at one other k-point lined up the sheet and the film's middle by the potentials at their atoms. The insulator's edges are medians over 6 cells of the glass alone, which PET-MAD quenched and r²SCAN relaxed. They are from PBE0 with 1/ε∞ of exact exchange, in one snapshot of PET-MAD's zero-point and 300 K vibrations. The sheet is cut from the 2H crystal, as r²SCAN+rVV10 relaxes that. Its edges are the free sheet's in HSE06, each moved as spin–orbit coupling moves r²SCAN's. The code is our DFT code, but for the crystal, the spin–orbit shifts and the glass's ε∞, which are VASP's. VASP is version 6.6.1, in our patched build r9 for the channel, and our patched build r10 for the permittivity. Stacks and cells of the glass are tested by their structures, with limits of our own, and those that fail are left out of the means. A stack fails if its film flew apart in the melt, if its film is polarised, if it holds a molecule of N₂, or if it partly crystallised. A cell of the glass fails for either of the last two reasons, and also counts as partly crystallised if neighbouring cations' bond-order vectors q₆ overlap by over 0.5 on average. One with a bond between two anions is also run in r²SCAN on 2×2×2 k-points, and fails unless it has a gap of at least 0.5 eV there. Any that fail several tests are counted under only one. The method's own check against measurements was made without these tests. A film counts as polarised if its ions' formal charges, such as −2 for O, add up to a dipole of over 15 e Å, or if its potential varies by over 1 eV with depth. That potential is r²SCAN's at the atoms, less the bulk glass's, averaged over each of six layers 3 Å deep, and without the part that the two surfaces share in the median of this design's films. In 1 of the 6 cells of the glass that count, the conduction edge passes over a different number of empty levels in the snapshot than at rest, so its shift with the vibrations is partly a change of level. PET-MAD gives forces in two ways, as the gradient of its energy and by a quicker direct prediction, which needn't agree with it. The glass alone was quenched with the gradient. The stacks, and the glasses in the method's own check against measurements, were quenched with the direct forces. The optical permittivity is from r²SCAN in VASP.", "check_against_measurements": {"summary": "This method failed its check, against 20 barriers for holes by photoemission on MoS₂ and WS₂ of one or more layers. A change of insulator was 1.31 eV off (root mean square), where 0.5 was allowed and predicting no change gives 1.28. The values were 1.0 eV off, and the worst, one each of TiO₂ and ZnO, 2.5 eV. Three changes of channel on silica were 0.95 eV off, against 0.57. Six conduction edges by internal photoemission were from 0.4 eV too low to 1.4 eV too high. These figures are from before hydrogen was tethered to the anions in the melt. The channel's gap, which the barrier for electrons subtracts, is unchecked, as are the density, the permittivity and the bonds.", "properties": {}}, "caveats": ["A stack has a gap if r²SCAN gives it over 0.3 eV at its one k-point. The others are averaged in, and the mean is unsound if they are the majority.", "By our own rule, a cell is partly crystallised if its cations' strongest Bragg peak is over half a perfect crystal's. Glassy ones have 0.15 to 0.4 of it, and some lie between.", "The hybrid's gaps of these glasses can miss those of real films by about 2 eV either way. Silica's is 9.9 eV against a measured 8.9 (Afanas'ev and Stesmans, 2000).", "The quick quench leaves defects in some films, such as molecules of water, or silicon with under four anions."], "caution": "Some of these results are doubtful; see the notes after them.", "against_photoemission": "This very pair wasn't compared. In the check's Al₂O₃ on monolayer WS₂, the barrier for holes is 0.32 eV above one group's measured value. Nitrogen moves the valence edge, and this design may miss by another amount.", "percent_of_stacks_with_a_gap": 100.0, "channel_gap_ev": 2.09, "values": {"electron_barrier_ev": 2.039, "hole_barrier_ev": 1.675, "insulator_gap_ev": 5.804, "density_g_cm3": 3.265, "optical_permittivity": 3.489}, "standard_errors_of_sampling": {"electron_barrier_ev": 0.109, "hole_barrier_ev": 0.115, "insulator_gap_ev": 0.153, "density_g_cm3": 0.026, "optical_permittivity": 0.023}, "standard_deviation_between_stacks_ev": 0.279, "with_the_glass_edges_from": {"r2scan": {"electron_barrier_ev": 1.374, "hole_barrier_ev": 0.521}, "hse06": {"electron_barrier_ev": 1.707, "hole_barrier_ev": 1.179}, "dielectric_dependent_pbe0_at_rest": {"electron_barrier_ev": 2.167, "hole_barrier_ev": 1.804}}, "tests_of_the_structures": {"stacks": {"calculated": 16, "passed": 15, "polarised": 1}, "cells_of_the_glass": {"calculated": 6, "passed": 6}}, "estimate_for_four_sheets": {"how": "No such stack was calculated. Four free sheets' edges are placed by the potentials at their outermost sheet's atoms, in the monolayer's line-up. They are from a 6×6 k-mesh, which can widen the gap by about 0.1 eV.", "electron_barrier_ev": 2.074, "hole_barrier_ev": 2.056, "channel_gap_ev": 1.674}, "definitions": "The barrier for holes is the channel's valence edge less the insulator's, and that for electrons is the insulator's conduction edge less the channel's. By our own rule, the glass's valence edge passes over one filled level for every 20 anions, which in oxides usually puts it 0.2 to 0.7 eV under the highest, and with nitrogen can put it further. Its conduction edge passes over up to as many empty levels that are spread over fewer than ten atoms.", "notes_on_the_results": {"caveats": ["The barriers rest on the dipoles of the film's faces, which the potential and the assumed amount of hydrogen set, and the standard errors leave that out. The potential feels no long-range field, and nothing keeps a film unpolarised. So a stack's barriers are for the film's middle, between faces whose own can differ by up to 1 eV in the stacks that count. An insulator that is grown on a sheet may meet it quite differently, and its screening of the sheet's gap isn't included."]}, "run_times": ["r²SCAN and HSE06 on the channel in our DFT code, 2 runs (3 to 12 atoms): 22 to 28 s each on 16 vCPUs (AMD EPYC, Intel Xeon).", "melt and quench of the film with PET-MAD, 16 runs (145 atoms): 1,000 to 2,717 s each on 4 vCPUs (AMD EPYC, Intel Xeon).", "relaxation of the sheet on the film with PET-MAD and D3, 16 runs (181 atoms): 473 to 828 s each on 4 vCPUs (AMD EPYC).", "r²SCAN+rVV10 relaxation of the stack in our DFT code, 16 runs (181 atoms): 80 to 136 s each on 16 vCPUs (AMD EPYC, Intel Xeon).", "melt, quench and vibrations of the glass with PET-MAD, on its energy's gradient, 6 runs (119 atoms): 4,737 to 4,885 s each on 4 vCPUs (AMD EPYC).", "r²SCAN relaxation of the glass in our DFT code, 6 runs (119 atoms): 87 to 179 s each on 16 vCPUs (AMD EPYC, Intel Xeon).", "levels of the glass in our DFT code, once with HSE06 and twice with dielectric-dependent PBE0, 6 runs (119 atoms): 239 to 469 s each on 16 vCPUs (AMD EPYC)."]}